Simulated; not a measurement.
{"step": "Mo(NH2)I4* → Mo(NH)I4* + H*", "face": "β-Mo₂N(001)", "about": "Part of a network of reactions for the thermal atomic layer deposition of Mo2N on itself. The slab was cut from the crystal at rev-vdW-DF2's lattice (a = 4.244, c = 7.987 Å), and is 10.3 Å thick, with its lowest 67% of atoms held and Mo and N outermost. In rev-vdW-DF2 it had the lowest surface energy of 12 endings with the film's own formula, of 8 low-index faces that aren't polar, each in its smallest cell. In rev-vdW-DF2's tests of this slab with Cl, CO and an adatom, a finer k-mesh than the energies' moved an energy of adsorption by up to 0.03 eV (1.3%), a wider cell (where the site was the same) by 0.01 eV (0.4%), and more held layers by 0.01 eV (0.6%), where the percentages are of those energies' mean size. In rev-vdW-DF2 3.5% of the bulk crystal's phonon modes are imaginary, down to 125i cm⁻¹, so it may distort, though this slab didn't. By that functional's static energies this ending would take up more N wherever the film is stable, so a lone fragment here binds to a face that would probably be partly covered. Vibrations are taken on a rigid slab, so by the reduced mass the stretch of a bond to one of its N, other than H's, can be a quarter or more too low. The film is taken to be this form of the crystal, though it may grow in another, or be amorphous.", "method": "Plane-wave PAW DFT in our DFT code. rev-vdW-DF2 made the structures and vibrations, from starts that learned potentials proposed, and r²SCAN+rVV10, optB88-vdW and RPBE are single points on those structures. optB88-vdW is close kin to rev-vdW-DF2, so their agreement shows little, and RPBE has no dispersion, so it binds large fragments too weakly. A star marks what is adsorbed. Each fragment is alone in its cell on a clean face, where a film that grows is crowded and rough. Energies are electronic, with no zero-point energy unless they say so. The slab is Mo72N36, with its lowest 72 atoms held, in a cell of 1.08 nm² by 27.5 Å, with a dipole correction. Its k-mesh is 2×2 shifted for structures and 3×3 shifted for energies, which are extrapolated from a Gaussian smearing of 0.2 eV. Each energy had a search for lower electronic states. rev-vdW-DF2's also tested for a magnet, and the other methods have spin only where it found one. Wavenumbers are with the slab held still, so by the reduced mass the stretch of a bond to one of its atoms is too low, by up to about half where that atom is much the lighter. Reactants and products are each at their lowest found, and apart, from runs that aren't among those timed here. Atoms count as bonded within 1.22 times the sum of their covalent radii plus 0.1 Å, and hollows of different stacking aren't told apart.", "search": "The learned potential PET-MAD began 18 scans and 40 guesses with the bonds half made, and refined the lowest, which it also tried at 24 other places. Another learned potential climbed from 32 copies of the lowest tops. DFT tried 2 of the lowest paths, and a lower one may exist. Moves between sites and conformers are taken to be faster than the step. One calculator jumped between all these structures, which is the likely cause of any warning on its trajectory's energy.", "known_errors": ["Against 15 barriers of small molecules on Ru, Rh, Ir and NiAl, derived from measurements (three are those of functionals that match molecular beams, one of them RPBE), the mean absolute error was 0.41 eV (46% of the mean size) in rev-vdW-DF2, 0.50 (55%) in r²SCAN+rVV10, 0.35 (39%) in optB88-vdW and 0.16 (18%) in RPBE. On average rev-vdW-DF2 put the 7 from the gas 0.56 eV (77%) too low, the 5 splittings on the surface 0.29 eV (31%) too low and the 3 recombinations 0.28 eV (22%) too high. In rev-vdW-DF2, 29 differences between them of over 0.2 eV (0.87 on average) were 58% off, and 86% had the right sign. So rev-vdW-DF2 missed our pass mark (0.2 eV and 25%, with differences under 50% off and 85% right in sign). RPBE met it. Trends between faces are barely tested. No measured case had a halogen, a precursor or a large ligand, or was on Mo or a silicide.", "In all 26 whole reactions that were checked against tabulated enthalpies (of metal halides, carbonyls and RuO₄), all four methods put the way from the gaseous precursor to the film too far uphill, by a mean 1.6 to 1.9 eV a molecule (47% to 57% of the mean size). Their spread doesn't show this error, and how it's shared among the steps is unknown.", "A random 162 steps were searched again on PET-MAD alone, about three times as hard and from another seed. In rev-vdW-DF2 its top was over 0.1 eV lower (about 14% of a typical barrier) in 24, and that much higher in 11. Only 10 of the lower ones were converged saddles that lead to the products, and those were at most 0.5 eV lower.", "As a test of the program alone, VASP made r²SCAN+rVV10 single points on the same structures for 1099 steps of smaller fragments without spin. Its barriers differed from our DFT code's by a mean 0.004 eV (0.6% of their mean size), and by at most 0.03."], "outcome": "The top is a saddle that was converged on DFT's forces, with a negative curvature along its mode. DFT relaxations from its two sides gave the structures before and after it. Those could stop at 0.05 eV/Å, so either may be a shelf and no true minimum.", "top_above_the_reactants_eV": {"rev-vdW-DF2": 1.31, "r²SCAN+rVV10": 1.43, "optB88-vdW": 1.36, "RPBE": 1.35, "range": "0.12 eV, 9% of their mean size (0.12 eV without RPBE)"}, "reaction_energy_eV": {"rev-vdW-DF2": 0.26, "r²SCAN+rVV10": 0.37, "optB88-vdW": 0.31, "RPBE": 0.33, "range": "0.11 eV, 35% of their mean size (0.11 eV without RPBE)", "signs": "agree"}, "rates": {"about": "By transition-state theory, at kT/h over the highest in free energy of the top and the two sides, with no tunnelling, diffusion or count of equivalent paths. Where two fragments meet, a constant is per site, and is to be multiplied by both coverages. The adsorbate's atoms vibrate harmonically on a rigid slab, with imaginary modes and those under 50 cm⁻¹ raised to that, which understates the entropy of what is loosely bound.", "°C": [200, 300, 400], "forward": {"rev-vdW-DF2_zero_point_change_to_the_top_eV": -0.24, "rev-vdW-DF2_prefactor_over_the_top_at_300_°C_per_s": "1.6e+13", "log10_rate_constant_per_s": {"rev-vdW-DF2": [1.8, 3.8, 5.3], "r²SCAN+rVV10": [0.5, 2.8, 4.4], "optB88-vdW": [1.2, 3.4, 4.9], "RPBE": [1.3, 3.5, 5.0], "range": [1.3, 1.0, 0.9], "range_without_RPBE": [1.3, 1.0, 0.9]}}, "backward": {"rev-vdW-DF2_zero_point_change_to_the_top_eV": -0.01, "rev-vdW-DF2_prefactor_over_the_top_at_300_°C_per_s": "4.9e+12", "log10_rate_constant_per_s": {"rev-vdW-DF2": [1.6, 3.6, 5.0], "r²SCAN+rVV10": [1.6, 3.5, 4.9], "optB88-vdW": [1.6, 3.6, 5.0], "RPBE": [1.9, 3.8, 5.2], "range": [0.3, 0.3, 0.3], "range_without_RPBE": [0.0, 0.1, 0.1]}}}, "in_rev-vdW-DF2": {"apart": {"Mo(NH2)I4*": "Mo to 3 Mo and 1 N; I to 3 Mo; I to 2 Mo; I to 4 Mo; N to 1 Mo", "Mo(NH)I4*": "Mo to 3 Mo and 1 N; I to 2 Mo (×2); I to 4 Mo; N to 1 Mo", "H*": "H to 4 Mo"}, "along_the_path": {"before": {"eV_against_the_top_on_the_structures_mesh": -1.15, "parting_N6–H7_Å": 1.03, "bonded": "Mo to 3 Mo and 1 N; I to 2 Mo; I to 3 Mo (×2); N to 1 Mo"}, "top": {"eV_against_the_top_on_the_structures_mesh": 0.0, "parting_N6–H7_Å": 1.5, "bonded": "Mo to 3 Mo and 1 N; I to 2 Mo; I to 3 Mo (×2); N to 1 Mo; H to 2 Mo"}, "after": {"eV_against_the_top_on_the_structures_mesh": -0.78, "parting_N6–H7_Å": 2.64, "bonded": "Mo to 3 Mo and 1 N; I to 2 Mo; I to 3 Mo (×2); N to 1 Mo; H to 3 Mo"}}, "at_the_top": {"bonds_to_the_slab_Å": {"Mo1–N(s)": [2.2], "Mo1–Mo(s)": [2.55, 2.98, 3.34], "I2–Mo(s)": [2.92, 2.92], "I4–Mo(s)": [2.82, 3.06, 3.29], "I5–Mo(s)": [2.88, 2.94, 3.36], "N6–Mo(s)": [2.06], "H7–Mo(s)": [2.03, 2.13]}, "own_bonds_Å": {"Mo1–I2": 2.9, "Mo1–I3": 2.74, "Mo1–I4": 2.92, "Mo1–I5": 3.19, "Mo1–N6": 1.96, "N6–H8": 1.03}, "bader_charge_e": -1.23, "bader_charges_e": {"Mo1": 1.04, "I2": -0.35, "I3": -0.47, "I4": -0.3, "I5": -0.37, "N6": -1.08, "H7": -0.07, "H8": 0.38}, "work_function_eV": {"clean": 4.15, "with_it": 4.87}, "d_band_centre_of_the_bonded_atoms_when_clean_eV": -0.3, "largest_move_of_a_slab_atom_Å": 0.17, "wavenumbers_cm-1": "1194i 33 34 50 57 61 63 72 85 102 107 112 119 128 168 229 267 445 528 584 612 799 1051 3366", "structure_Å": "Mo1 0.00 0.00 1.86; I2 0.36 2.87 2.13; I3 -0.18 -0.13 4.60; I4 0.02 -2.90 2.11; I5 -3.14 0.54 2.07; N6 1.93 -0.27 1.72; H7 2.63 0.83 0.99; H8 2.61 -0.44 2.47; Mo(s) 1.94 -0.74 -0.28; Mo(s) -1.07 2.27 -0.34; N(s) 0.41 0.77 -0.16; Mo(s) -1.16 -0.91 -0.22; Mo(s) 1.98 2.32 -0.23; Mo(s) -1.09 -3.75 -0.34; Mo(s) 1.81 -3.70 -0.24; Mo(s) -4.09 -0.74 -0.32; Mo(s) -4.07 2.10 -0.24"}}, "doubts": ["Some of these results are doubtful; see the notes after them."], "notes_on_the_results": {"doubts": ["Mo(NH)I4* has a pose 0.70 eV lower in rev-vdW-DF2 that counts as broken, though its Mo–I distance is only 3.69 Å, so its energy depends on where a bond is taken to end."]}, "run_times": ["a search for a fragment's poses with the learned potential PET-MAD (116 atoms): 1,170 s on 16 vCPUs (AMD EPYC).", "a search for a step's saddles with the learned potential PET-MAD (116 atoms): 1,578 s on 16 vCPUs (AMD EPYC).", "rev-vdW-DF2 search for a saddle and its ends in our DFT code, with the learned potential PET-MAD choosing the steps, 2 runs (116 atoms): 736 to 1,140 s each on 16 vCPUs (AMD EPYC).", "rev-vdW-DF2 relaxation of a slab in our DFT code (108 atoms): 56 s on 16 vCPUs (AMD EPYC).", "rev-vdW-DF2 single point on a slab in our DFT code, with a search for lower electronic states, 3 runs (108 to 116 atoms): 31 to 1,638 s each on 16 vCPUs (AMD EPYC, Intel Xeon).", "r²SCAN+rVV10 single point on a slab in our DFT code, with a search for lower electronic states, 2 runs (108 to 116 atoms): 227 to 875 s each on 16 vCPUs (AMD EPYC, Intel Xeon).", "optB88-vdW single point on a slab in our DFT code, with a search for lower electronic states, 2 runs (108 to 116 atoms): 95 to 104 s each on 16 vCPUs (AMD EPYC, Intel Xeon).", "RPBE single point on a slab in our DFT code, with a search for lower electronic states, 2 runs (108 to 116 atoms): 122 to 123 s each on 16 vCPUs (Intel Xeon).", "searches for saddles and their ends with a learned potential, and not DFT (116 atoms): 25 s on one shared H100.", "rev-vdW-DF2 force constants of an adsorbate by finite differences in our DFT code, 2 runs (116 atoms): 453 to 1,480 s each on 16 vCPUs (AMD EPYC, Intel Xeon)."]}